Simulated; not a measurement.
{"material": "amorphous Si₇₂B₁₁Al₁₀La₇ oxynitride with 38% N", "nominal_atomic_percent": {"Al": 3.9, "B": 4.29, "La": 2.73, "N": 23.17, "O": 37.81, "Si": 28.09}, "how_its_cells_were_made": "The learned potential PET-MAD-S 1.6 cooled 6 melts of about 100 atoms (starting temperature 3900 to 4300 K) at 110 to 120 K/ps, with its pressure corrected to DFT's, to 45% of their starting temperature, and then to 300 K in a few ps. VASP, in r²SCAN+rVV10 without spin, then relaxed each glass's atoms and volume at 0 K. Springs kept the hot anions from pairing. So fast a quench leaves more disorder than a real glass has, and the composition may really crystallise or unmix.", "cell": "Number 6 of 6. One cell's values scatter about the glass's.", "atoms_in_the_cell": {"Al": 4, "B": 5, "La": 2, "N": 23, "O": 38, "Si": 28}, "structure": {"method": "A learned potential's quench, last relaxed in r²SCAN+rVV10 by our DFT code.", "cubic_cell_side_angstrom": 10.972, "positions_angstrom": {"Al": [[2.66, 0.33, 10.87], [1.95, 4.99, 6.56], [8.44, 3.08, 7.48], [10.76, 7.0, 7.96]], "B": [[9.63, 2.61, 9.36], [6.98, 1.93, 2.53], [9.85, 5.11, 8.7], [0.45, 1.96, 0.17], [1.37, 4.52, 3.85]], "La": [[6.81, 5.35, 5.6], [5.47, 0.7, 4.64]], "N": [[4.62, 2.45, 6.06], [2.36, 9.12, 6.92], [1.21, 3.33, 3.04], [9.23, 3.86, 8.94], [6.14, 0.44, 2.22], [10.04, 5.5, 7.25], [10.63, 8.15, 0.59], [0.16, 10.9, 7.7], [9.89, 8.41, 7.2], [9.04, 3.49, 5.77], [4.55, 7.56, 7.64], [2.38, 5.46, 3.29], [10.29, 6.16, 9.61], [7.1, 10.84, 10.36], [7.08, 7.68, 6.0], [8.78, 1.49, 8.62], [7.28, 2.11, 4.0], [6.93, 9.15, 7.99], [4.33, 1.17, 0.16], [10.78, 1.92, 9.85], [5.89, 2.94, 2.06], [0.76, 4.81, 5.13], [3.79, 1.53, 3.04]], "O": [[2.63, 10.03, 4.34], [6.53, 2.43, 10.03], [2.21, 3.47, 7.32], [3.57, 7.6, 4.67], [3.39, 6.03, 0.75], [9.99, 1.54, 3.96], [2.76, 0.78, 6.99], [5.11, 6.07, 9.77], [6.31, 1.06, 7.82], [4.33, 3.81, 10.88], [1.99, 7.71, 1.97], [8.68, 10.22, 6.17], [0.35, 9.43, 2.82], [9.52, 3.63, 3.08], [8.15, 8.38, 10.32], [8.04, 1.66, 1.54], [5.46, 8.65, 10.15], [9.36, 5.88, 1.52], [8.57, 9.98, 1.37], [6.73, 3.58, 7.33], [3.51, 5.34, 5.81], [0.21, 10.2, 5.22], [7.39, 5.02, 3.17], [2.17, 2.21, 5.07], [5.86, 5.54, 1.22], [1.74, 1.73, 0.33], [5.06, 5.37, 3.74], [1.17, 0.86, 3.13], [9.34, 5.79, 4.45], [1.64, 6.59, 7.51], [2.96, 7.76, 9.46], [0.81, 5.64, 0.93], [9.96, 10.28, 10.08], [1.92, 10.0, 0.8], [4.86, 9.48, 5.84], [2.38, 10.65, 9.27], [10.56, 2.12, 1.23], [4.42, 2.62, 8.66]], "Si": [[1.07, 10.38, 3.89], [9.33, 9.19, 0.15], [10.29, 9.97, 6.53], [8.8, 2.57, 4.35], [4.59, 7.53, 9.38], [6.91, 9.26, 9.7], [4.68, 5.33, 0.15], [9.0, 5.2, 2.93], [3.29, 9.03, 5.43], [10.14, 4.87, 5.68], [4.87, 2.46, 10.21], [10.83, 2.33, 2.79], [4.84, 1.52, 1.75], [5.78, 8.45, 6.86], [10.26, 0.51, 9.05], [3.6, 5.98, 4.35], [2.32, 2.06, 3.49], [2.96, 2.32, 6.47], [10.47, 6.42, 0.33], [2.8, 7.75, 7.82], [5.95, 4.56, 2.5], [1.91, 10.65, 7.77], [8.21, 8.73, 6.84], [7.17, 1.14, 9.24], [1.02, 8.87, 1.44], [2.13, 6.14, 1.73], [7.45, 0.19, 1.12], [5.49, 2.47, 7.45]]}}, "density": {"method": "The volume that VASP's r²SCAN+rVV10 gave after the learned potential's quench.", "known_error": "It was 4% from the measured density (root mean square) in 45 oxide glasses and dense films.", "g_per_cm3": 2.71}, "thermal_conductivity": {"method": "Calculated by the harmonic theory of Allen and Feldman, in r²SCAN+rVV10 without spin, by our plane-wave PAW DFT code. That relaxed the cell's atoms again at its volume, to 0.003 eV/Å, and found its force constants by perturbation theory, at 500 eV and Γ. They were interpolated to 4×4×4 wavevectors, with the long-ranged forces of the Born charges. A mode's diffusivity sums its couplings to the others by the heat flux, and we gave that sum's delta function a Gaussian's standard deviation of 1.7 meV, which is four spacings of the lower half of the modes. The modes have Bose–Einstein statistics, and the structure is frozen at every temperature. Anharmonicity, the long free paths of sound waves, any electrons' heat and a film's interfaces are left out.", "known_error": "It usually reads low, and it failed its check on films. For about 55 bulk oxide glasses at room temperature, it gave a median 0.8 of the measured value, and 0.65 to 1.1 for eight in ten. About a quarter of those were measured as diffusivities, which we multiplied by our own heat capacities. For 19 oxide and nitride films the median was 0.8 too, but that range was 0.5 to 1.6, and it predicted the changes between one laboratory's films no better than assuming none. In–Zn and In–Ga–Zn oxides read 0.45 to 0.75, and no oxide of Hf or Zr could be checked. Other temperatures are nearly unchecked, and the cold values can be much lower still, as Si₃N₄'s was at 100 K.", "at_300_k_w_per_m_k": 0.955, "along_x_y_and_z_at_300_k_w_per_m_k": [1.06, 0.829, 0.973], "by_temperature_w_per_m_k": {"100 K": 0.409, "150 K": 0.61, "200 K": 0.759, "250 K": 0.87, "300 K": 0.955, "400 K": 1.07, "500 K": 1.14, "600 K": 1.19}}, "dielectric_response": {"method": "Perturbation theory in r²SCAN+rVV10 by our DFT code, on a shifted 2×2×2 mesh, with the ions' part from the harmonic modes at Γ. One soft mode can dominate that part in a cell.", "known_error": "These weren't themselves checked against measurements. In 356 oxide cells both constants were a median 2% above those of a method in VASP, whose static constant erred by about 25% against measured oxides. That one was 1.6 to 1.8 times too high for five of nine films with much La or Zr, and only 0.4 to 0.6 of the four highest measured constants, those of Nb₂O₅, SrTa₂O₆, LaLuO₃ and a bismuth borate.", "electronic_dielectric_constant": 2.88, "static_dielectric_constant": 6.81, "mean_born_charges_e": {"Al": 2.66, "B": 2.0, "La": 3.77, "N": -2.15, "O": -1.79, "Si": 3.18}}, "run_times": ["r²SCAN+rVV10 relaxation, perturbation theory with a field and Allen–Feldman sums in our DFT code (100 atoms): 378 s on 16 vCPUs (AMD EPYC)."]}